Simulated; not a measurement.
{"material": "Mo₂N on diamond(110)", "family": "contacts to diamond", "design": {"semiconductor": "diamond", "face": "(110)", "contact": "Mo2N", "termination": null}, "name": "Mo₂N on diamond(110)", "semiconductor": "diamond", "semiconductor_face": "(110)", "contact": "Mo2N", "contact_structure": "relaxed from COD 1541975", "contact_space_group": "I4_1/amd", "spin": "none, so any magnetic order is left out", "terminating_element": null, "segregated_element": null, "method": "Periodic cells of alternating semiconductor and contact, each with two interfaces and its own orientation of the contact, which takes the strain. The learned potential PET-MAD chose each cell's endings and arrangement. Our DFT code then relaxed all but the semiconductor's middle in r²SCAN (PAW, 480 eV). A barrier joins r²SCAN's Fermi level to the bulk's HSE06 band edges through the electrostatic potential in that middle, with spin–orbit coupling in the valence edge. It and the interface energy are means of the cell's two interfaces. The interface energy is against the bulk semiconductor and the strained contact, whose strain energy is the learned potential's, at the chemical potentials given, which are in the middle of any range that is left free, and against the pure element for any added atoms. That with no reservoir has each cell at the potentials that favour it least, of those that the two crystals allow. A relaxation has settled once its forces are under 0.12 eV/Å and the next step promises under 0.03 eV, or once they are under 0.35 eV/Å and two steps have gained under 0.03 eV.", "check_against_measurements": {"summary": "This method failed its comparison with measurements on such contacts. Against published hole barriers of 38 contacts on bare or terminated diamond, it was 0.62 eV off (root mean square), and 0.31 eV too high on average. The difference between two contacts or terminations was 0.66 eV off, which ties with the 0.67 eV of predicting none. Compounds and interface energies are unchecked. That comparison came before terminated faces were made to keep their order, and a rerun of most of those cases was no better. The calculated gap is 5.30 eV, against a measured 5.47 (as quoted by Baumann and Nemanich, Journal of Applied Physics 83, 2072, 1998). So these values are this method's, and aren't known to be a real contact's.", "properties": {}}, "notes": ["with one cell, the barrier is that of the arrangement found, and another search could give a different one", "every interface is clean and at 0 K; the search lets the outer 3 to 4 Å of each crystal mix, which for a reactive metal can take up most or all of the contact, as that may be only 11 Å thick", "the search is short and can miss the lowest arrangement, and the barriers have no image lowering or band bending", "the k-mesh is shifted to leave out the zone's centre, so states at a band's very edge aren't sampled; a negative barrier means that the Fermi level lies in the band, and its size is rough", "VASP supplied the band edges' small steps from the k-mesh to the true extrema, and the spin–orbit shift"], "caution": "Some of these results are doubtful; see the notes after them.", "electron_barrier_eV": 4.24, "hole_barrier_eV": 1.06, "hse06_band_gap_eV": 5.3, "interface_energy_J_per_m2": 3.52, "interface_energy_with_no_reservoir_J_per_m2": 3.52, "values_are": "means over the cells", "cells_without_a_result": 0, "barrier_standard_error_eV": 0.14, "barrier_standard_error_is": "from the 0.14 eV by which such a contact's cells usually scatter", "chemical_potentials_against_the_elements_eV": {"C": 0.0, "Mo": -0.24, "N": -0.48}, "cells": [{"contact_face": "(001)", "contact_strains_percent": [2.5, -3.4], "area_angstrom2": 53.8, "formula": "C156Mo48N24", "electron_barrier_eV": 4.24, "hole_barrier_eV": 1.06, "interface_energy_J_per_m2": 3.52, "k_mesh": [6, 2, 1], "largest_force_eV_per_angstrom": 0.232, "relaxation_settled": false, "thickest_mixed_layer_angstrom": 0.0, "contact_atoms": 72, "contact_atoms_over_3.6_angstrom_from_the_semiconductors": 54, "structure_from_the_learned_potential": {"lattice_angstrom": [[2.518, 3.561, 0.0], [-10.071, 7.121, 0.0], [4.194, -4.752, 32.956]], "species": ["Mo", "Mo", "N", "N", "N", "Mo", "Mo", "Mo", "Mo", "N", "N", "N", "Mo", "Mo", "Mo", "Mo", "Mo", "Mo", "C", "C", "C", "C", "C", "C", "C", "C", "C", "C", "C", "C", "C", "C", "C", "C", "C", "C", "C", "C", "C", "C", "C", "C", "C", "C", "C", "C", "C", "C", "C", "C", "C", "C", "C", "C", "C", "C", "C", "C", "C", "C", "C", "C", "C", "C", "C", "C", "C", "C", "C", "C", "C", "C", "C", "C", "C", "C", "C", "C", "C", "C", "C", "C", "C", "C", "C", "C", "C", "C", "C", "C", "C", "C", "C", "C", "C", "C", "C", "C", "C", "C", "C", "C", "C", "C", "C", "C", "C", "C", "C", "C", "C", "C", "C", "C", "C", "C", "C", "C", "C", "C", "C", "C", "C", "C", "C", "C", "C", "C", "C", "C", "C", "C", "C", "C", "C", "C", "C", "C", "C", "C", "C", "C", "C", "C", "C", "C", "C", "C", "C", "C", "C", "C", "C", "C", "C", "C", "C", "C", "C", "C", "C", "C", "C", "C", "C", "C", "C", "C", "C", "C", "C", "C", "C", "C", "Mo", "Mo", "Mo", "Mo", "Mo", "Mo", "N", "N", "N", "Mo", "Mo", "Mo", "Mo", "N", "N", "N", "Mo", "Mo", "N", "N", "N", "Mo", "Mo", "Mo", "Mo", "Mo", "Mo", "Mo", "Mo", "Mo", "Mo", "Mo", "Mo", "N", "N", "N", "N", "N", "N", "Mo", "Mo", "Mo", "Mo", "Mo", "Mo", "Mo", "Mo", "Mo", "Mo", "Mo", "Mo", "N", "N", "N"], "cartesian_positions_angstrom": [[-6.797, 9.686, -12.314], [-0.078, 4.939, -12.285], [-1.384, 3.166, -12.177], [-8.081, 7.902, -12.153], [-4.831, 5.408, -12.08], [-6.304, 6.855, -11.935], [0.44, 2.128, -11.961], [-2.919, 4.537, -11.846], [-3.517, 7.342, -11.836], [-3.105, 5.975, -10.448], [-6.617, 9.899, -10.336], [0.232, 5.169, -10.331], [-1.087, 3.401, -10.079], [-7.843, 8.111, -10.057], [1.736, 3.829, -9.986], [-5.158, 8.597, -9.958], [-4.901, 5.421, -9.918], [-3.849, 2.741, -9.819], [-5.04, 7.062, -8.246], [-3.771, 7.963, -8.221], [-2.504, 3.636, -8.178], [-3.795, 4.463, -8.166], [-6.324, 7.931, -8.173], [-4.988, 3.586, -8.15], [-1.252, 4.509, -8.156], [-7.579, 7.092, -8.14], [0.006, 3.637, -8.132], [-8.82, 7.93, -8.113], [-0.029, 0.036, -8.056], [1.278, 4.414, -8.047], [-6.284, 5.321, -6.952], [-7.556, 6.166, -6.943], [-5.028, 6.218, -6.94], [-0.001, 2.674, -6.934], [-6.305, 8.866, -6.941], [1.256, 1.779, -6.93], [-3.76, 5.37, -6.925], [-1.263, 1.828, -6.918], [-2.514, 2.704, -6.927], [-7.555, 9.744, -6.919], [-2.514, 6.243, -6.912], [-1.255, 5.383, -6.912], [-3.778, 8.005, -5.678], [-5.038, 7.113, -5.667], [-7.558, 7.105, -5.673], [-6.296, 7.991, -5.674], [-1.255, 0.901, -5.649], [-3.778, 4.464, -5.659], [0.013, 3.568, -5.661], [-5.036, 3.566, -5.653], [-2.513, 3.584, -5.664], [-8.82, 8.0, -5.663], [-1.243, 4.462, -5.656], [-10.073, 7.108, -5.662], [-6.302, 5.331, -4.413], [-7.555, 6.221, -4.41], [-5.044, 6.219, -4.408], [-1.258, 1.786, -4.399], [-3.775, 5.35, -4.401], [0.002, 2.668, -4.404], [-7.556, 9.791, -4.405], [-1.254, 5.347, -4.402], [-6.299, 8.895, -4.413], [-2.513, 6.232, -4.4], [-2.516, 2.676, -4.406], [1.261, 1.778, -4.404], [-7.553, 7.121, -3.147], [-6.294, 8.011, -3.147], [-2.518, 7.121, -3.147], [-3.777, 4.451, -3.147], [-5.036, 7.121, -3.147], [-3.777, 8.011, -3.147], [-2.518, 3.561, -3.147], [-1.259, 4.451, -3.147], [-7.553, 10.682, -3.147], [-8.812, 8.011, -3.147], [0.0, 3.561, -3.147], [-1.259, 0.89, -3.147], [-6.294, 8.902, -1.888], [-7.553, 6.231, -1.888], [-3.777, 5.341, -1.888], [-2.518, 6.231, -1.888], [-6.294, 5.341, -1.888], [-5.036, 6.231, -1.888], [-1.259, 5.341, -1.888], [-2.518, 2.67, -1.888], [-8.812, 8.902, -1.888], [-7.553, 9.792, -1.888], [-1.259, 1.78, -1.888], [0.0, 2.67, -1.888], [-7.553, 7.121, -0.629], [-6.294, 8.011, -0.629], [-2.518, 7.121, -0.629], [-3.777, 4.451, -0.629], [-5.036, 7.121, -0.629], [-3.777, 8.011, -0.629], [-2.518, 3.561, -0.629], [-1.259, 4.451, -0.629], [-7.553, 10.682, -0.629], [-8.812, 8.011, -0.629], [0.0, 3.561, -0.629], [1.259, 4.451, -0.629], [-6.294, 8.902, 0.629], [-7.553, 6.231, 0.629], [-3.777, 5.341, 0.629], [-2.518, 6.231, 0.629], [-6.294, 5.341, 0.629], [-5.036, 6.231, 0.629], [-1.259, 5.341, 0.629], [-2.518, 2.67, 0.629], [-8.812, 8.902, 0.629], [-7.553, 9.792, 0.629], [-1.259, 1.78, 0.629], [0.0, 2.67, 0.629], [-7.553, 7.121, 1.888], [-6.294, 8.011, 1.888], [-2.518, 7.121, 1.888], [-3.777, 4.451, 1.888], [-5.036, 7.121, 1.888], [-3.777, 8.011, 1.888], [-2.518, 3.561, 1.888], [-1.259, 4.451, 1.888], [-7.553, 10.682, 1.888], [-8.812, 8.011, 1.888], [0.0, 3.561, 1.888], [1.259, 4.451, 1.888], [-6.294, 8.902, 3.147], [-7.553, 6.231, 3.147], [-3.777, 5.341, 3.147], [-2.518, 6.231, 3.147], [-6.294, 5.341, 3.147], [-5.036, 6.231, 3.147], [-1.259, 5.341, 3.147], [-2.518, 2.67, 3.147], [-8.812, 8.902, 3.147], [-7.553, 9.792, 3.147], [-1.259, 1.78, 3.147], [0.0, 2.67, 3.147], [-5.035, 7.113, 4.402], [-6.295, 8.018, 4.403], [1.264, 4.467, 4.412], [-8.802, 8.028, 4.406], [0.009, 3.57, 4.397], [-3.78, 7.999, 4.403], [0.007, 0.023, 4.402], [-7.55, 7.128, 4.412], [-1.256, 4.44, 4.411], [-3.779, 4.432, 4.414], [-2.522, 7.107, 4.414], [-2.519, 3.555, 4.416], [0.01, 2.682, 5.656], [1.276, 1.83, 5.662], [-5.033, 6.189, 5.662], [-6.294, 8.955, 5.668], [-7.539, 9.836, 5.67], [-1.242, 1.813, 5.677], [-6.293, 5.344, 5.668], [-3.78, 5.312, 5.682], [-7.552, 6.239, 5.689], [-2.514, 6.174, 5.688], [-1.253, 5.317, 5.687], [-2.514, 2.654, 5.687], [-6.268, 7.979, 6.795], [-5.058, 7.163, 6.801], [-3.773, 7.932, 6.852], [-2.531, 7.099, 6.886], [-7.537, 7.199, 6.884], [-8.795, 8.065, 6.899], [0.052, 3.586, 6.898], [-3.794, 4.378, 6.917], [1.249, 4.46, 6.913], [0.023, 0.073, 6.93], [-1.24, 4.415, 6.965], [-2.507, 3.51, 6.985], [1.194, 2.731, 8.561], [-2.374, 1.86, 8.654], [-2.635, 5.04, 8.703], [-5.807, 7.392, 8.738], [-5.324, 4.552, 8.811], [-8.626, 6.961, 8.832], [-7.315, 8.722, 9.072], [-4.093, 6.335, 9.087], [-0.579, 2.41, 9.193], [-1.001, 3.781, 10.573], [-0.398, 0.966, 10.585], [-7.105, 5.691, 10.706], [-3.781, 3.296, 10.679], [-2.313, 1.842, 10.817], [-5.561, 4.336, 10.907], [-8.938, 6.709, 10.925], [-7.633, 8.486, 11.021], [-4.278, 6.118, 11.062], [-3.879, 3.152, 12.773], [-0.545, 0.797, 12.703], [-7.233, 5.553, 12.822], [0.74, 2.597, 12.828], [-5.963, 7.34, 12.828], [-2.615, 4.945, 12.836], [-2.314, 1.822, 12.96], [-9.007, 6.627, 13.002], [-5.628, 4.244, 13.01], [-0.974, 3.715, 14.688], [-7.691, 8.49, 14.693], [-4.317, 6.097, 14.715], [-3.978, 3.012, 14.879], [-0.649, 0.65, 14.83], [-7.345, 5.398, 14.922], [-2.777, 4.724, 14.92], [0.574, 2.356, 14.903], [-6.143, 7.106, 14.913], [-4.456, 5.919, 16.808], [-1.099, 3.543, 16.789], [-7.829, 8.287, 16.798], [-2.3, 1.819, 16.83], [-9.043, 6.584, 16.856], [-5.662, 4.21, 16.779], [-2.627, 4.923, 17.007], [0.707, 2.542, 17.008], [-6.011, 7.306, 17.007], [-3.946, 3.058, 18.7], [-0.635, 0.637, 18.737], [-7.328, 5.443, 18.701], [-4.291, 6.152, 18.898], [-0.941, 3.755, 18.874], [-7.652, 8.536, 18.875], [-5.547, 4.38, 18.877], [-2.195, 1.971, 18.931], [-8.931, 6.742, 18.986]]}, "structure_relaxed_in_r2scan": {"lattice_angstrom": [[2.518, 3.561, 0.0], [-10.071, 7.121, 0.0], [4.181, -4.779, 33.0]], "species": ["Mo", "Mo", "N", "N", "N", "Mo", "Mo", "Mo", "Mo", "N", "N", "N", "Mo", "Mo", "Mo", "Mo", "Mo", "Mo", "C", "C", "C", "C", "C", "C", "C", "C", "C", "C", "C", "C", "C", "C", "C", "C", "C", "C", "C", "C", "C", "C", "C", "C", "C", "C", "C", "C", "C", "C", "C", "C", "C", "C", "C", "C", "C", "C", "C", "C", "C", "C", "C", "C", "C", "C", "C", "C", "C", "C", "C", "C", "C", "C", "C", "C", "C", "C", "C", "C", "C", "C", "C", "C", "C", "C", "C", "C", "C", "C", "C", "C", "C", "C", "C", "C", "C", "C", "C", "C", "C", "C", "C", "C", "C", "C", "C", "C", "C", "C", "C", "C", "C", "C", "C", "C", "C", "C", "C", "C", "C", "C", "C", "C", "C", "C", "C", "C", "C", "C", "C", "C", "C", "C", "C", "C", "C", "C", "C", "C", "C", "C", "C", "C", "C", "C", "C", "C", "C", "C", "C", "C", "C", "C", "C", "C", "C", "C", "C", "C", "C", "C", "C", "C", "C", "C", "C", "C", "C", "C", "C", "C", "C", "C", "C", "C", "Mo", "Mo", "Mo", "Mo", "Mo", "Mo", "N", "N", "N", "Mo", "Mo", "Mo", "Mo", "N", "N", "N", "Mo", "Mo", "N", "N", "N", "Mo", "Mo", "Mo", "Mo", "Mo", "Mo", "Mo", "Mo", "Mo", "Mo", "Mo", "Mo", "N", "N", "N", "N", "N", "N", "Mo", "Mo", "Mo", "Mo", "Mo", "Mo", "Mo", "Mo", "Mo", "Mo", "Mo", "Mo", "N", "N", "N"], "cartesian_positions_angstrom": [[-6.748, 9.746, -12.383], [-0.039, 5.024, -12.36], [-1.286, 3.26, -12.131], [-8.022, 7.966, -12.159], [-4.841, 5.394, -12.1], [-6.239, 6.898, -11.95], [0.478, 2.146, -11.905], [-2.904, 4.555, -11.849], [-3.491, 7.356, -11.939], [-3.103, 6.027, -10.491], [-6.649, 9.824, -10.38], [0.175, 5.076, -10.384], [-1.138, 3.355, -10.014], [-7.813, 8.084, -10.058], [1.787, 3.873, -10.007], [-5.131, 8.592, -9.959], [-4.869, 5.424, -9.95], [-3.863, 2.73, -9.837], [-5.027, 7.082, -8.249], [-3.761, 7.977, -8.224], [-2.503, 3.612, -8.164], [-3.797, 4.47, -8.159], [-6.317, 7.943, -8.172], [-4.983, 3.586, -8.143], [-1.254, 4.484, -8.151], [-7.584, 7.107, -8.138], [0.013, 3.632, -8.123], [-8.833, 7.932, -8.112], [-0.028, 0.039, -8.049], [1.272, 4.418, -8.041], [-6.293, 5.319, -6.959], [-7.556, 6.175, -6.945], [-5.035, 6.21, -6.948], [-0.003, 2.674, -6.934], [-6.303, 8.874, -6.946], [1.251, 1.785, -6.939], [-3.766, 5.367, -6.922], [-1.262, 1.83, -6.919], [-2.512, 2.702, -6.922], [-7.562, 9.746, -6.924], [-2.515, 6.239, -6.912], [-1.254, 5.387, -6.917], [-3.779, 8.006, -5.676], [-5.041, 7.118, -5.687], [-7.559, 7.107, -5.676], [-6.301, 7.996, -5.675], [-1.258, 0.896, -5.656], [-3.775, 4.464, -5.658], [0.0, 3.576, -5.665], [-5.034, 3.572, -5.659], [-2.516, 3.582, -5.659], [-8.82, 8.0, -5.672], [-1.257, 4.468, -5.663], [-10.073, 7.11, -5.659], [-6.295, 5.338, -4.412], [-7.554, 6.225, -4.413], [-5.038, 6.234, -4.415], [-1.254, 1.783, -4.404], [-3.779, 5.348, -4.402], [0.004, 2.673, -4.408], [-7.553, 9.787, -4.404], [-1.254, 5.352, -4.402], [-6.295, 8.894, -4.41], [-2.517, 6.237, -4.405], [-2.511, 2.678, -4.404], [1.26, 1.776, -4.409], [-7.553, 7.121, -3.147], [-6.294, 8.011, -3.147], [-2.518, 7.121, -3.147], [-3.777, 4.451, -3.147], [-5.036, 7.121, -3.147], [-3.777, 8.011, -3.147], [-2.518, 3.561, -3.147], [-1.259, 4.451, -3.147], [-7.553, 10.682, -3.147], [-8.812, 8.011, -3.147], [0.0, 3.561, -3.147], [-1.259, 0.89, -3.147], [-6.294, 8.902, -1.888], [-7.553, 6.231, -1.888], [-3.777, 5.341, -1.888], [-2.518, 6.231, -1.888], [-6.294, 5.341, -1.888], [-5.036, 6.231, -1.888], [-1.259, 5.341, -1.888], [-2.518, 2.67, -1.888], [-8.812, 8.902, -1.888], [-7.553, 9.792, -1.888], [-1.259, 1.78, -1.888], [0.0, 2.67, -1.888], [-7.553, 7.121, -0.629], [-6.294, 8.011, -0.629], [-2.518, 7.121, -0.629], [-3.777, 4.451, -0.629], [-5.036, 7.121, -0.629], [-3.777, 8.011, -0.629], [-2.518, 3.561, -0.629], [-1.259, 4.451, -0.629], [-7.553, 10.682, -0.629], [-8.812, 8.011, -0.629], [0.0, 3.561, -0.629], [1.259, 4.451, -0.629], [-6.294, 8.902, 0.629], [-7.553, 6.231, 0.629], [-3.777, 5.341, 0.629], [-2.518, 6.231, 0.629], [-6.294, 5.341, 0.629], [-5.036, 6.231, 0.629], [-1.259, 5.341, 0.629], [-2.518, 2.67, 0.629], [-8.812, 8.902, 0.629], [-7.553, 9.792, 0.629], [-1.259, 1.78, 0.629], [0.0, 2.67, 0.629], [-7.553, 7.121, 1.888], [-6.294, 8.011, 1.888], [-2.518, 7.121, 1.888], [-3.777, 4.451, 1.888], [-5.036, 7.121, 1.888], [-3.777, 8.011, 1.888], [-2.518, 3.561, 1.888], [-1.259, 4.451, 1.888], [-7.553, 10.682, 1.888], [-8.812, 8.011, 1.888], [0.0, 3.561, 1.888], [1.259, 4.451, 1.888], [-6.294, 8.902, 3.147], [-7.553, 6.231, 3.147], [-3.777, 5.341, 3.147], [-2.518, 6.231, 3.147], [-6.294, 5.341, 3.147], [-5.036, 6.231, 3.147], [-1.259, 5.341, 3.147], [-2.518, 2.67, 3.147], [-8.812, 8.902, 3.147], [-7.553, 9.792, 3.147], [-1.259, 1.78, 3.147], [0.0, 2.67, 3.147], [-5.037, 7.11, 4.402], [-6.292, 8.017, 4.398], [1.262, 4.461, 4.402], [-8.808, 8.019, 4.404], [0.002, 3.572, 4.397], [-3.786, 8.004, 4.412], [0.001, 0.016, 4.403], [-7.548, 7.131, 4.407], [-1.262, 4.445, 4.413], [-3.78, 4.434, 4.411], [-2.525, 7.111, 4.412], [-2.522, 3.555, 4.419], [-0.0, 2.677, 5.65], [1.261, 1.822, 5.656], [-5.045, 6.186, 5.666], [-6.294, 8.953, 5.659], [-7.55, 9.817, 5.665], [-1.25, 1.805, 5.665], [-6.302, 5.345, 5.681], [-3.787, 5.312, 5.682], [-7.553, 6.234, 5.678], [-2.523, 6.174, 5.681], [-1.257, 5.322, 5.694], [-2.517, 2.651, 5.685], [-6.281, 7.981, 6.782], [-5.063, 7.162, 6.787], [-3.794, 7.93, 6.852], [-2.546, 7.105, 6.875], [-7.54, 7.195, 6.864], [-8.811, 8.043, 6.89], [0.051, 3.586, 6.881], [-3.8, 4.383, 6.91], [1.237, 4.47, 6.9], [0.011, 0.05, 6.905], [-1.245, 4.417, 6.959], [-2.51, 3.523, 6.986], [1.17, 2.724, 8.576], [-2.354, 1.861, 8.688], [-2.616, 5.027, 8.698], [-5.768, 7.427, 8.747], [-5.296, 4.516, 8.801], [-8.691, 6.915, 8.751], [-7.385, 8.625, 9.119], [-4.135, 6.257, 9.122], [-0.588, 2.462, 9.231], [-0.984, 3.791, 10.68], [-0.387, 0.989, 10.584], [-7.076, 5.705, 10.64], [-3.732, 3.325, 10.7], [-2.326, 1.826, 10.838], [-5.513, 4.394, 10.906], [-8.848, 6.804, 10.866], [-7.597, 8.566, 11.091], [-4.235, 6.167, 11.124], [-3.86, 3.183, 12.801], [-0.512, 0.852, 12.689], [-7.199, 5.602, 12.765], [0.79, 2.65, 12.819], [-5.917, 7.405, 12.828], [-2.587, 4.98, 12.823], [-2.253, 1.918, 12.989], [-8.921, 6.734, 12.98], [-5.559, 4.343, 13.016], [-0.942, 3.745, 14.717], [-7.665, 8.519, 14.704], [-4.287, 6.136, 14.726], [-3.867, 3.142, 14.914], [-0.549, 0.784, 14.827], [-7.255, 5.537, 14.89], [-2.631, 4.92, 14.939], [0.723, 2.548, 14.932], [-5.995, 7.307, 14.94], [-4.311, 6.124, 16.812], [-0.952, 3.734, 16.801], [-7.679, 8.484, 16.805], [-2.193, 1.95, 16.847], [-8.947, 6.728, 16.901], [-5.56, 4.346, 16.841], [-2.611, 4.939, 17.027], [0.733, 2.561, 17.026], [-5.988, 7.326, 17.032], [-3.881, 3.147, 18.735], [-0.574, 0.726, 18.752], [-7.248, 5.541, 18.752], [-4.253, 6.202, 18.922], [-0.92, 3.776, 18.919], [-7.609, 8.563, 18.924], [-5.525, 4.408, 18.968], [-2.187, 1.978, 18.957], [-8.912, 6.768, 19.041]]}}], "notes_on_the_results": {"notes": ["the relaxation of cell 1 stopped before it had settled, so those values aren't a fully relaxed interface's", "the learned potential has this contact's own cell up to 4% from r²SCAN's, so its choice of cells, and the strain energy that the interface energy rests on, are less sure"]}, "run_times": ["structure search with the learned potential PET-MAD, 2 runs (216 to 228 atoms): 1,437 to 1,498 s each on 16 vCPUs (AMD EPYC).", "r²SCAN relaxation in our DFT code (228 atoms): 815 s on 16 vCPUs (AMD EPYC).", "r²SCAN single point in our DFT code (228 atoms): 474 s on 16 vCPUs (AMD EPYC)."]}